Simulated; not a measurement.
{"formula": "TiNi6Sn", "space_group": "P4/mmm", "property": "optical response and colour of a metal", "method": {"name": "r²SCAN", "program": "dft", "known_error": "In our tests on 21 metals, its reflectance near 633 nm missed the measured one by 4 percentage points in the median, but by 19 to 28 in copper, TiN and AuAl₂, and in an earlier test by 38 in VN."}, "notes": ["The spectrum is that of independent particles, without local fields or spin–orbit coupling. The free electrons' damping isn't calculated, but taken as 0.1 eV. The transitions between bands are smeared by 0.1 eV, and their lifetimes, which would smooth peaks and dips, are left out.", "A reflectance is a flat surface's at normal incidence, and the colour is that of its mirror reflection in daylight. They and ε are means over polarisations. The film is free-standing and has that mean ε, and the sunlight is AM1.5G. The sphere is far smaller than the wavelength, and a value for a range is a mean over photon energy.", "The lowest plasmon is taken as the first energy at which ε₁ rises through zero with an ε₂ under 2, or under 5 if that zero is sharp. The strongest peak of energy loss can lie far higher. Over 8 eV ε₁ often grazes zero, so the plasmon can be many eV wide, and another zero could have counted. Its energy hasn't been tested against measurement."], "structure": {"cell": {"a": 3.639, "c": 7.224}, "sites": [["Ti", "1a", 0, 0, 0], ["Ni", "1c", 0.5, 0.5, 0], ["Ni", "1d", 0.5, 0.5, 0.5], ["Ni", "4i", 0, 0.5, 0.2396], ["Sn", "1b", 0, 0, 0.5]], "relaxed_in": "r²SCAN", "starting_structure": "a guess, made by putting other elements into a structure that a learned potential had relaxed, and scaling its cell"}, "values": {"unscreened_plasma_energy_of_free_electrons_eV": 2.47, "least_unscreened_plasma_energy_over_polarisations_eV": 2.42, "polarisation_of_plasmon_and_onset": "none, as they are those of the mean ε", "lowest_plasmon_eV": 15.12, "interband_onset_eV": null, "reflectance_percent": {"450 nm": 60, "550 nm": 62, "633 nm": 65, "650 nm": 66}, "permittivity_at_633_nm": {"ε1": -9.0, "ε2": 28}, "interband_ε2": {"0.5 eV": 18, "0.75 eV": 52, "1 eV": 83, "1.25 eV": 54, "1.5 eV": 57, "2 eV": 27, "3 eV": 15, "5 eV": 6.6}, "plasmonic_quality_−ε1/ε2_at_633_nm": 0.32, "colour_CIELAB": {"L*": 83, "a*": 1, "b*": 3, "C*": 3}, "sunlight_absorbed_by_an_opaque_piece_percent": 35, "daylight_through_a_10_nm_film_percent": 17, "width_of_hyperbolic_range_eV": 0.0, "absorption_of_a_small_sphere_in_water_um2_per_um3": {"400 to 700 nm": 13, "700 to 1350 nm": 2.5}, "mean_interband_ε2_from_800_to_2500_nm": 56}, "ground_state": {"method": "r²SCAN", "program": "dft", "energy_above_hull_meV_per_atom": 4, "magnetic_order": "none"}, "notes_on_the_results": {"notes": ["The free electrons' plasma energy is 2.47 eV (2.5 across c and 2.4 along c). The mean ε₁ first rises through zero at 0.28 eV, but with an ε₂ of 31 that is too damped to count as a plasmon. The lowest zero that is sharp, or has little loss, is the plasmon at 15.12 eV.", "Up to 8 eV, the mean ε₂ of the transitions between bands has a local peak of 85 at 1.0 eV. It is already over 1 at 0.3 eV, the lowest energy that is looked at, so no onset is given. A clear window, in which it stays under 1 just above the plasmon, is looked for only where the plasmon lies under 5 eV.", "At 633 nm, depending on the polarisation, it reflects 67% across c and 62% along c, a contrast of 5 points.", "The absorption of a small sphere of it in water has no strong, clear peak between 0.5 and 5 eV, but rises to 81 μm² per μm³ by 5 eV. The sphere's plasmon needs ε₁ near −3.5 and a small ε₂.", "From 1.43 eV to 1.56 eV, ε₁ is negative for one polarisation and positive for another. But to count as hyperbolic it has to be larger in size than ε₂ in both, and no such range is 0.05 eV wide. Within that stretch it comes nearest at 1.48 eV, where ε is 6.3 + 51i across c and −8.3 + 71i along c."]}, "run_times": {"this_property": ["r²SCAN single point with independent-particle optics (8 atoms, 576 k-points, 136 bands, k·p interpolation between the k-points): 2.7 min on 4 vCPUs (Intel Xeon)."]}}